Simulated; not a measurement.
{"formula": "Tl3AcBi2Te6", "space_group": "C2/m", "property": "Bader charges", "method": {"name": "r²SCAN+rVV10, with Bader's analysis of the density", "program": "our DFT code", "known_error": "In our tests on over 100 crystals, our DFT code's and VASP's mean charges of an element differed by 0.01 e in the median, and by about 0.3 e at most, in perchlorates, where our DFT code's match a calculation with all the electrons."}, "notes": ["A Bader charge is not an oxidation state: in a salt it's usually smaller, and in an alloy it also counts how the atoms share the space.", "Our own script averages the atoms' charges, and gives any maximum of the density on a bond between two like atoms of a non-metal or metalloid to those atoms.", "The values leave out spin–orbit coupling.", "The remaining notes are on the crystal's structure and ground state.", "The ground state's two gaps alone don't show whether spin–orbit coupling has inverted the bands.", "Without spin–orbit coupling, the gap in r²SCAN+rVV10 of a compound of Pb, Bi or Po can be far wider than the real one, as it is in PbTe and Bi₂Te₃.", "With spin–orbit coupling a gap in r²SCAN+rVV10 is usually too narrow, unless the bands are inverted, so it needn't be nearer the real one than the gap without."], "structure": {"cell": {"a": 8, "b": 13.797, "c": 8.353, "beta": 108.52}, "sites": [["Tl", "2a", 0, 0, 0], ["Tl", "4g", 0, 0.3389, 0], ["Bi", "4h", 0, 0.1669, 0.5], ["Ac", "2d", 0, 0.5, 0.5], ["Te", "4i", 0.2259, 0, 0.7237], ["Te", "8j", 0.2513, 0.3262, 0.7299]], "relaxed_in": "r²SCAN+rVV10", "starting_structure": "a calculated one from the Alexandria database"}, "values": {"mean_charges_e": {"Tl": 0.46, "Bi": 0.84, "Ac": 1.89, "Te": -0.82}, "mean_basin_volumes_Å3": {"Tl": 32.3, "Bi": 27.2, "Ac": 27.7, "Te": 43.0}}, "ground_state": {"method": "r²SCAN+rVV10", "program": "our DFT code", "energy_above_hull_meV_per_atom": 24, "magnetic_order": "none"}, "run_times": {"this_property": ["Our DFT code, r²SCAN+rVV10 single point with Bader charges (12 atoms, 100 k-points): 15 s on 16 vCPUs (AMD EPYC)."]}}